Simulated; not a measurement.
{"formula": "Sc4PdAgGa2", "space_group": "R-3m", "property": "plasma frequency and Fermi velocity", "method": {"name": "r²SCAN", "program": "The DFT code and BoltzTraP2 26.3.1", "known_error": "In our tests on 28 metals, its plasma frequencies missed the measured ones by 13% in the median and were mostly too high, most of all in the magnets Fe and FeSn, at 1.7 and 2.6 times the measured."}, "notes": ["BoltzTraP2 interpolated the bands from 144 irreducible k-points. The sums over the Fermi surface are at 300 K, without spin–orbit coupling. The plasma frequency is Drude's, unscreened. All electrons are taken to have one mean free path λ, which isn't calculated. Correlations that make electrons heavier are left out."], "structure": {"cell": {"a": 4.75, "c": 23.225}, "sites": [["Sc", "6c", 0, 0, 0.1221], ["Sc", "6c", 0, 0, 0.3726], ["Pd", "3a", 0, 0, 0], ["Ag", "3b", 0, 0, 0.5], ["Ga", "6c", 0, 0, 0.2477]], "relaxed_in": "r²SCAN", "starting_structure": "a calculated one from the Alexandria database"}, "values": {"plasma_frequency_eV": 3.41, "rms_fermi_velocity_1e5_m_per_s": 4.09, "resistivity_times_mean_free_path_1e-16_ohm_m2": 19.1, "lowest_plasma_frequency_eV": 3.4, "highest_plasma_frequency_eV": 3.43, "resistivity_times_mean_free_path_along_best_axis_1e-16_ohm_m2": 19.0, "resistivity_times_mean_free_path_along_worst_axis_1e-16_ohm_m2": 19.2}, "ground_state": {"method": "r²SCAN", "program": "dft", "energy_above_hull_meV_per_atom": 14, "magnetic_order": "none"}, "notes_on_the_results": {"notes": ["The plasma frequency is 3.40 eV in the ab plane and 3.43 along c, with a root mean square of 3.41. On their own k-mesh, these sums have 0.50 states per eV and atom at the Fermi level.", "The resistivity times λ is 19.0 × 10⁻¹⁶ Ω m² in the ab plane and 19.2 along c, with a harmonic mean of 19.1."]}, "run_times": {"this_property": ["r²SCAN single point with band energies, 2 runs (8 atoms, 338 k-points): 13 s (bands at 58 k-points) and 20 s (bands at 144 k-points) on 4 vCPUs (AMD EPYC).", "r²SCAN single point with band energies (8 atoms, 338 k-points, bands at 320 k-points): 11 s on 16 vCPUs (AMD EPYC).", "BoltzTraP2, band interpolation and Boltzmann transport, 2 runs (8 atoms, 6 bands): 8 s (58 irreducible k-points) and 9 s (144 irreducible k-points) on 4 vCPUs (AMD EPYC).", "Together these used 6.3 vCPU-minutes."]}}